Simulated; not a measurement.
{"formula": "TiAuIn", "space_group": "P6_3/mmc", "property": "Bader charges", "method": {"name": "r²SCAN, with Bader's analysis of the density", "program": "our DFT code", "known_error": "In our tests on over 100 crystals, our DFT code's and VASP's mean charges of an element differed by 0.01 e in the median, and by about 0.3 e at most, in perchlorates, where our DFT code's match a calculation with all the electrons."}, "notes": ["A Bader charge is not an oxidation state: in a salt it's usually smaller, and in an alloy it also counts how the atoms share the space.", "Our own script averages the atoms' charges, and gives any maximum of the density on a bond between two like atoms of a non-metal or metalloid to those atoms.", "Electrons between the atoms, as in an electride, count as an atom's unless the density has a maximum there.", "The values leave out spin–orbit coupling.", "The remaining notes are on the crystal's structure and ground state.", "r²SCAN can give a metal moments that are too large, or that the real one lacks, and can choose the wrong order."], "caution": "The crystal's structure or ground state is in some doubt; see the notes after the results.", "values": {"mean_charges_e": {"Ti": 1.2, "Au": -1.41, "In": 0.21}, "mean_basin_volumes_Å3": {"Ti": 12.7, "Au": 25.0, "In": 18.8}}, "structure": {"cell": {"a": 4.663, "c": 5.998}, "sites": [["Ti", "2a", 0, 0, 0], ["Au", "2c", "1/3", "2/3", 0.25], ["In", "2d", "1/3", "2/3", 0.75]], "relaxed_in": "r²SCAN", "starting_structure": "a calculated one from the Alexandria database"}, "ground_state": {"method": "r²SCAN", "program": "our DFT code", "energy_above_hull_meV_per_atom": 46, "magnetic_order": "antiferromagnetic"}, "notes_on_the_results": {"notes": ["The remaining notes are on the crystal's structure and ground state.", "Another structure of this formula, one built by analogy with a form of ZrAuIn, in space group F-43m, lies 42 meV per atom below the crystal.", "In its magnetic order, a distortion strains the crystal by up to 1.3% and shifts atoms by up to 0.05 Å, which is averaged out in the structure that is given."]}, "run_times": {"this_property": ["Our DFT code, r²SCAN single point with Bader charges (12 atoms, 400 k-points, spin-polarised): 19 s on 16 vCPUs (AMD EPYC)."]}}